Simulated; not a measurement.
{"formula": "La3ZnGaSe7", "space_group": "P6_3", "property": "point defect", "of": {"defect": "La on Ga's site"}, "method": {"name": "HSE06 supercell at one k-point, with the atoms held where r²SCAN+rVV10 left them after a search in PBEsol, and corrected for its size", "program": "VASP 6.6.1, with our DFT code for the band gap and the permittivities, and pydefect 0.10.1 for the correction", "known_error": "This sort of defect wasn't checked systematically, but donors' levels deeper than 0.1 eV were 0.3 eV from measured ones on average, and anion vacancies' 0.5 eV; it binds localised holes less deeply than our study in r²SCAN, by up to 2 eV in the widest gaps."}, "notes": ["Charges from +2 to −2 were calculated, in a supercell of 48 atoms whose images lie 10.6 Å apart. There, at one mean-value k-point, away from Γ, VASP relaxed 17 defect structures with PBEsol, and then, with r²SCAN+rVV10, the best at each charge that the defect held. A relaxation stops, often at its first step in the second functional, once it is predicted to gain under 4 meV more in the first or 8 meV in the second, and that gain is counted. One that runs out of steps may have up to 50 meV left. The size correction (after Kumagai and Oba) uses a static permittivity of 15.5 to 16.6 by axis.", "VASP then ran HSE06 on four of the defect's structures and on the perfect cell, with the atoms held. Those are the states that were stable in r²SCAN or might become so, with any other spin that lay lowest in PBEsol but that neither of the two could hold, and the hybrid hasn't tested any other charge. The valence-band top is the perfect cell's highest level, moved by r²SCAN's step from its k-point to the true top, and the gap of 2.5 eV is HSE06's by our DFT code.", "An electron that might trap itself beside it wasn't sought.", "The remaining notes are on the crystal's structure and ground state.", "The gap in r²SCAN+rVV10 is typically 20 to 30% too narrow, by our tests."], "caution": "Some of these results are doubtful; see the notes after them.", "structure": {"cell": {"a": 10.616, "c": 6.366}, "sites": [["La", "6c", 0.1458, 0.3744, 0], ["Zn", "2a", 0, 0, 0.4359], ["Ga", "2b", "1/3", "2/3", 0.5872], ["Se", "2b", "1/3", "2/3", 0.2146], ["Se", "6c", 0.0934, 0.5736, 0.7328], ["Se", "6c", 0.1007, 0.2547, 0.4677]], "relaxed_in": "r²SCAN+rVV10", "starting_structure": "a guess, made by putting other elements into another crystal's structure, and relaxing or resizing it with learned potentials"}, "values": {"stable_charges": null, "transition_levels": null}, "ground_state": {"method": "r²SCAN+rVV10", "program": "our DFT code", "energy_above_hull_meV_per_atom": 0, "magnetic_order": "none"}, "notes_on_the_results": {"notes": ["Its levels in HSE06 aren't settled, since the study in r²SCAN, with self-interaction taken out, traps a hole on it, and the hybrid binds it less than that study does, and by under 0.6 eV if at all, on a structure from that study.", "Counting from the valence-band top, the study from r²SCAN+rVV10's energies, in the same gap, has (+1/0) at 0.30 eV; (0/−2) at 1.83 eV. That study's energy at a charge of +1 isn't plain r²SCAN's, whose self-interaction tends to spread a carrier. The trapped hole's energy is taken from its orbital, as calculated in the same structure without that carrier. Not all of that study's levels are settled.", "These further numbers aren't settled. By HSE06's own states, at +1, 0, −1 and −2, (+1/0) lies 0.18 eV above the valence-band top, and (0/−2) lies 0.50 eV below the conduction-band bottom."]}, "run_times": {"this_property": ["Our DFT code, r²SCAN single point (24 atoms, 36 k-points): 31 s on 4 vCPUs (AMD EPYC).", "Our DFT code, r²SCAN single point (24 atoms, 96 k-points): 16 s on 16 vCPUs (AMD EPYC).", "Our DFT code, r²SCAN single point with band energies, 2 runs (24 atoms, 36 k-points): 29 s (bands at 37 k-points) and 53 s (bands at 55 k-points) on 16 vCPUs (AMD EPYC).", "Our DFT code, r²SCAN single point with band energies, 2 runs (24 atoms): 40 s (36 k-points, bands at 6 k-points) and 63 s (45 k-points, bands at 4 k-points) on 4 vCPUs.", "Our DFT code, HSE06 single point with band energies (24 atoms, 36 k-points, bands at 3 k-points): 8.3 min on 32 vCPUs (Intel Xeon).", "Our DFT code, r²SCAN DFPT Γ-point phonons, permittivity and Born charges with their ground state (24 atoms, 45 k-points, further k-points of its own for the field's response): 7.8 min on 16 vCPUs (Intel Xeon).", "pydefect, finite-size charge corrections, 24 runs: 2 to 5 s each on 4 vCPUs (AMD EPYC), summing to 65 s.", "Its runs, timed or not, include those on the perfect crystal, and the semilocal search for the defect's structures."]}}